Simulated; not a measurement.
{"formula": "BaAgSb", "space_group": "P6_3/mmc", "property": "Seebeck coefficient against doping and temperature", "of": {"carriers": "holes"}, "method": {"name": "Boltzmann equation at a constant relaxation time, on HSE06's bands with spin–orbit coupling, as our own script fitted them to its levels and r²SCAN's", "program": "The DFT code and BoltzTraP2 26.3.1", "known_error": "In our tests on five undoped semimetals at 300 K, it had the wrong sign in two, and missed the measured coefficients by 8 to 79 μV/K, while it gave another, Fe₂VAl, a false gap of about 1 eV. In later tests with the DFT code on ScAs and WSi₂, whose bands overlap by over 1 eV, it had the right signs, and missed their small coefficients by up to 7 μV/K. In our tests on 16 doped crystals with gaps under 1 eV in r²SCAN, it missed 66 measured coefficients by 20 μV/K in the median, and nine in ten by under 70. Our checks add no k-points between the lines that a note describes, so a value can occasionally be off by several times what they show, above all where many bands cross near an edge, as in a supercell."}, "notes": ["The undoped values hang on the gap, and the coefficient above all on the assumption that electrons and holes have the same relaxation time. At 300 K they hold only for a perfect crystal, since a real one's defects can outnumber so few carriers.", "Each mass is that of one parabolic band with as many holes and the same conductivity or Seebeck coefficient. Those are of the holes alone, and count the undoped crystal's own among them.", "The values without an axis are for grains of all orientations side by side.", "While one sign of carrier conducts, the coefficient depends on how the relaxation time changes with energy, and not on its length. The second set of values has scattering in proportion to the density of states, which in doped crystals missed measurements by more, nearly always falling short, and sometimes had the wrong sign.", "Doping only moves the Fermi level in the static crystal's bands, which is crude at 10²¹ per cm³. Phonon drag and polarons are left out, and whether the crystal can be so doped or so heated isn't calculated.", "The remaining notes are on the crystal's structure and ground state.", "With spin–orbit coupling a gap in r²SCAN+rVV10 is usually too narrow, so it needn't be nearer the real one than the gap without."], "caution": "Some of these results are doubtful; see the notes after them.", "values": {"net_doping_per_cm3": [1e+18, 1e+19, 1e+20, 1e+21], "seebeck_coefficient_microvolt_per_K": {"300 K": [238, 88, 39, null], "600 K": [220, 161, 74, null], "900 K": [82, 177, 108, null]}, "seebeck_coefficient_with_scattering_by_density_of_states_microvolt_per_K": {"300 K": [183, 42, 4, null], "600 K": [239, 94, 10, null], "900 K": [183, 129, 23, null]}, "seebeck_coefficient_by_axis_microvolt_per_K": {"a": {"300 K": [237, 87, 39, null], "600 K": [219, 160, 74, null], "900 K": [79, 175, 108, null]}, "c": {"300 K": [248, 97, 41, null], "600 K": [220, 174, 77, null], "900 K": [104, 192, 108, null]}}, "conductivity_over_relaxation_time_1e18_per_ohm_m_s": {"300 K": [0.24, 2.0, 12, null], "600 K": [0.29, 1.8, 12, null], "900 K": [1.0, 1.8, 11, null]}, "conductivity_over_relaxation_time_by_axis_1e18_per_ohm_m_s": {"a": {"300 K": [0.33, 2.7, 16, null], "600 K": [0.4, 2.4, 16, null], "900 K": [1.4, 2.5, 15, null]}, "c": {"300 K": [0.056, 0.51, 3.8, null], "600 K": [0.075, 0.47, 3.7, null], "900 K": [0.27, 0.51, 3.5, null]}}, "undoped_seebeck_coefficient_microvolt_per_K": {"300 K": 210, "600 K": 80, "900 K": 54}, "undoped_seebeck_coefficient_with_scattering_by_density_of_states_microvolt_per_K": {"300 K": 552, "600 K": 279, "900 K": 189}, "undoped_seebeck_coefficient_by_axis_microvolt_per_K": {"a": {"300 K": 219, "600 K": 82, "900 K": 51}, "c": {"300 K": 109, "600 K": 64, "900 K": 77}}, "undoped_conductivity_over_relaxation_time_1e18_per_ohm_m_s": {"300 K": 0.0029, "600 K": 0.19, "900 K": 0.97}, "undoped_conductivity_over_relaxation_time_by_axis_1e18_per_ohm_m_s": {"a": {"300 K": 0.004, "600 K": 0.26, "900 K": 1.3}, "c": {"300 K": 0.00075, "600 K": 0.051, "900 K": 0.26}}, "undoped_carriers_of_each_sign_per_cm3": {"300 K": 8600000000000000.0, "600 K": 6.8e+17, "900 K": 4.2e+18}, "fermi_level_below_the_valence_band_top_eV": {"300 K": [0.0, 0.11, 0.36, null], "600 K": [-0.05, 0.08, 0.35, null], "900 K": [-0.04, 0.04, 0.32, null]}, "conductivity_mass_in_electron_masses": {"300 K": [0.12, 0.14, 0.24, null], "600 K": [0.14, 0.16, 0.24, null], "900 K": [0.17, 0.18, 0.25, null]}, "seebeck_mass_in_electron_masses": {"300 K": [0.13, 0.14, 0.28, null], "600 K": [0.15, 0.16, 0.28, null], "900 K": [0.18, 0.19, 0.28, null]}, "highest_power_factor_over_relaxation_time_1e10_W_per_m_K2_s": {"300 K": 1.9, "600 K": 7.2, "900 K": 15}, "doping_at_that_power_factor_per_cm3": {"300 K": 2e+20, "600 K": 2e+20, "900 K": 2e+20}, "seebeck_coefficient_at_that_power_factor_microvolt_per_K": {"300 K": 30, "600 K": 58, "900 K": 83}, "with_a_coefficient_of_at_least_100_microvolt_per_K": {"highest_power_factor_over_relaxation_time_1e10_W_per_m_K2_s": {"300 K": 1.7, "600 K": 5.0, "900 K": 14}, "doping_at_that_power_factor_per_cm3": {"300 K": 4e+18, "600 K": 3e+19, "900 K": 1e+20}, "seebeck_coefficient_at_that_power_factor_microvolt_per_K": {"300 K": 139, "600 K": 101, "900 K": 100}}, "gap_of_these_bands_eV": 0.33}, "structure": {"cell": {"a": 4.843, "c": 9.202}, "sites": [["Ba", "2a", 0, 0, 0], ["Ag", "2c", "1/3", "2/3", 0.25], ["Sb", "2d", "1/3", "2/3", 0.75]], "relaxed_in": "r²SCAN+rVV10", "starting_structure": "a calculated one from the Materials Project"}, "ground_state": {"method": "r²SCAN+rVV10", "program": "dft", "energy_above_hull_meV_per_atom": 0, "magnetic_order": "none"}, "notes_on_the_results": {"notes": ["The bands are r²SCAN's, corrected by a fit to HSE06's own levels at 39 k-points. Near the edges the fit misses a point that is left out of it by about 4 meV, on average.", "The bands have a gap of 0.33 eV, against a gap of 0.13 eV in r²SCAN with spin–orbit coupling.", "Within 0.3 eV of their top, the valence bands have maxima at Γ (one valley).", "The sums count the calculated bands' states within 1.2 eV of the band edges, with BoltzTraP2's limit on the Fermi function's argument (fd._FD_XMAX) set to 60. For the second set, our script finds the mean squared velocity at each energy in bins of 0.005 meV, on up to eight randomly shifted k-meshes.", "BoltzTraP2 interpolated the bands from 250 k-points that symmetry leaves distinct, and misses further points near the edges by about 1 meV. The crystal's lattice planes lie up to 9.2 Å apart, so each k-point near a band edge was put on a line of 16 across the zone, at right angles to those planes. As a check, the sums were repeated with lines of half as many, and with a Fourier series that is smoother from one line to the next, each time with other random shifts. That changes the given tables of Seebeck coefficients and conductivities by 5% or less, with a coefficient's size taken as at least 86 μV/K and at most 500.", "The undoped crystal's own electrons and holes change the coefficient by 10 μV/K or more up to 10¹⁸ per cm³ at 600 K and up to 10¹⁹ at 900 K, and the second set's often at heavier doping and lower temperature too. Those values hang on the gap, and on giving electrons and holes the same relaxation time.", "A null Seebeck coefficient at one doping is where the Fermi level would lie over 0.5 eV beyond the gap, which wasn't calculated.", "The highest power factor is sought among the dopings of 10¹⁷ to 10²¹ per cm³ that give the coefficient the carriers' own sign, and leave the Fermi level within 0.5 eV of the gap. At 300 K it is still rising at one of those limits. At 300, 600 and 900 K its coefficient is under 100 μV/K in size, so the carriers' own conduction of heat would leave a poor thermoelectric.", "The remaining notes are on the crystal's structure and ground state.", "In r²SCAN+rVV10, a gap as narrow as this crystal's is often half the real one, or less."]}, "run_times": {"this_property": ["r²SCAN single point, 2 runs (6 atoms): 6 s (75 k-points) and 8 s (256 k-points) on 4 vCPUs (AMD EPYC).", "r²SCAN single point with band energies, 3 runs (6 atoms, 196 k-points): from 7 s (bands at 18 k-points) to 11 s (bands at 84 k-points) on 4 vCPUs (AMD EPYC), summing to 25 s.", "r²SCAN+SOC single point with band energies, 3 runs (6 atoms, 144 k-points): from 10 s (bands at 30 k-points) to 17 s (bands at 87 k-points) on 16 vCPUs (AMD EPYC), summing to 42 s.", "r²SCAN+SOC single point with band energies, 2 runs (6 atoms, 144 k-points): 17 s (bands at 8 k-points) and 19 s (bands at 9 k-points) on 4 vCPUs (AMD EPYC).", "Gaussian-process model of a hybrid's correction to the bands, 3 runs: 1 s each on 4 vCPUs, summing to 3 s.", "HSE06+SOC single point with band energies, 2 runs (6 atoms, 32 k-points, light settings): 1.9 min (bands at 13 k-points) and 2.0 min (bands at 18 k-points) on 16 vCPUs (AMD EPYC).", "r²SCAN+SOC single point with band energies (6 atoms, 144 k-points, bands at 125 k-points): 23 s on 16 vCPUs (Intel Xeon).", "BoltzTraP2, band interpolation and Boltzmann transport, 3 runs (6 atoms, 7 bands): from 14 s (250 irreducible k-points) to 21 s (202 irreducible k-points) on 4 vCPUs (AMD EPYC), summing to 54 s.", "BoltzTraP2, band interpolation and search for valleys (6 atoms, 7 bands, 131 irreducible k-points): 10 s on 4 vCPUs (AMD EPYC).", "Together these used 89 vCPU-minutes."]}}